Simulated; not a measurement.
{"material": "amorphous Si₆₀La₁₈Al₁₂Ti₁₀ oxide", "family": "silicate glasses and oxynitrides", "design": {"base": "Si", "second": "Al", "second_percent": 12, "third": "La", "third_percent": 18, "fourth": "Ti", "fourth_percent": 10, "nitrogen": 0}, "nominal_atomic_percent": {"Al": 4.21, "La": 6.32, "O": 64.91, "Si": 21.05, "Ti": 3.51}, "method": "One cell of this glass, which learned potentials quenched from the melt and DFT then relaxed. One cell's values scatter about the glass's. Springs kept the hot anions from pairing. So fast a quench leaves more disorder than a real glass has, and the composition may really crystallise or unmix. VASP then calculated the cells in r²SCAN+rVV10 at one k-point, without spin. A cell counts as relaxed if no force is over 0.15 eV/Å. A learned potential proposes how the ions follow a strain or a field, and directions in which it slides are pinned. That can leave one cell's modulus a fifth too high. The moduli are Voigt's averages, an upper bound. Neighbours are counted within 1.32 times the cation's usual distance to its three nearest anions, and their means are over the cations. The mean bond length averages each kind of bond's median. The formation energy is from the elements' crystals and molecules, whose runs had their own cutoff and k-meshes, with no correction. The electrons' responses are plain r²SCAN's. The spectrum is of independent electrons on a finer mesh, with the empty bands raised by HSE06's shift. Tauc's line is fitted where α is 30,000 to 200,000 per cm, and no gap is given where it ends well below the cells' lowest transitions. The index is at 633 nm, from ε∞ in a finite field, with that spectrum's dispersion.", "check_against_measurements": {"summary": "Against measurements on dense films and bulk glasses of oxides and oxynitrides, this method's mean error, and its root-mean-square error in a change, were: density 1% low and 5% (45 cases); Young's modulus 18% low and 21% (29 cases); index 1% high and 3% (34 cases); dielectric constant κ 3% low and 37% (76 cases); Tauc gap 13% low and 23% (31 cases, and 1 with no value). Over amorphous materials of all sorts, they were 1% high and 2% for 50 bond lengths, and 1% high and 13% for 53 coordination numbers. No formation energy or thermal conductivity was compared.", "properties": {"density": {"bar": "met", "least_change_taken_as_resolved": "12%"}, "Young's modulus": {"bar": "missed, with an error in a change of 21% (23% among films), against a bar of 11% and 64% for predicting no change", "least_change_taken_as_resolved": "26%"}, "refractive index": {"bar": "missed, with an error in a change of 4.1% among films, against a bar of 3.5% and 19% for predicting no change", "least_change_taken_as_resolved": "7%"}, "dielectric constant κ": {"bar": "missed, with an error in a change of 37% (45% among films), against a bar of 15% and 90% for predicting no change", "least_change_taken_as_resolved": "57%"}, "Tauc gap": {"bar": "missed, with an error in a change of 23%, against a bar of 9% and 39% for predicting no change", "least_change_taken_as_resolved": "26%"}, "mean bond length": {"bar": "missed, with an error in a change of 2.7% among films, against a bar of 2% and 22% for predicting no change", "least_change_taken_as_resolved": "4%"}, "mean coordination number": {"bar": "missed, with an error in a change of 13% (15% among films), against a bar of 10% and 69% for predicting no change", "least_change_taken_as_resolved": "17%"}}}, "atoms_in_the_cell": {"Al": 5, "La": 7, "O": 66, "Si": 21, "Ti": 3}, "density_g_per_cm3": 3.221, "youngs_modulus_gpa": 56.744, "mean_coordination": 4.667, "mean_bond_length_angstrom": 1.926, "formation_energy_ev_per_atom": -3.178, "static_dielectric_constant": 7.596, "refractive_index": 1.654, "tauc_gap_ev": 4.693, "bulk_modulus_gpa": 38.245, "shear_modulus_gpa": 22.649, "electronic_dielectric_constant": 2.683, "hse06_gap_between_levels_at_gamma_ev": 4.786, "failures": [], "structure_from_the_learned_potential": {"cubic_cell_side_angstrom": 11.427, "positions_angstrom": {"Al": [[5.843, 4.583, 1.735], [9.363, 2.182, 9.03], [0.056, 9.499, 1.471], [0.19, 9.591, 6.862], [7.685, 0.31, 1.751]], "La": [[5.189, 9.322, 1.524], [6.473, 0.573, 8.362], [2.422, 4.731, 9.519], [0.432, 2.633, 0.522], [6.769, 2.863, 4.353], [7.008, 4.395, 9.549], [3.712, 9.327, 8.873]], "O": [[3.043, 5.055, 7.347], [8.15, 3.779, 2.414], [8.04, 6.022, 7.859], [1.983, 9.84, 6.876], [0.548, 11.001, 2.256], [1.463, 1.863, 3.091], [5.936, 0.277, 1.35], [6.906, 7.952, 3.221], [2.321, 6.425, 0.159], [10.367, 8.442, 2.26], [9.015, 6.163, 1.825], [4.528, 5.473, 1.043], [10.629, 6.334, 8.882], [4.401, 3.123, 9.642], [9.593, 6.945, 4.268], [3.704, 8.771, 11.261], [0.035, 6.037, 2.656], [2.49, 5.261, 2.687], [7.638, 2.253, 9.436], [1.099, 10.933, 9.393], [10.968, 9.061, 8.474], [10.781, 10.996, 6.406], [10.862, 1.57, 9.892], [11.026, 1.922, 5.239], [4.199, 10.893, 5.933], [6.192, 10.139, 4.344], [5.942, 9.503, 8.704], [7.836, 10.87, 9.721], [4.213, 0.414, 9.321], [8.844, 1.259, 0.859], [5.315, 2.982, 2.211], [6.712, 6.702, 5.507], [6.474, 0.842, 6.0], [3.231, 11.402, 2.384], [4.591, 7.105, 3.843], [1.574, 8.62, 1.371], [3.735, 1.527, 0.293], [3.928, 7.521, 6.596], [9.52, 3.912, 8.9], [1.827, 11.383, 4.671], [8.228, 8.238, 9.529], [0.678, 1.495, 7.574], [7.053, 4.75, 0.464], [1.487, 8.457, 10.089], [7.121, 4.135, 6.248], [9.067, 8.071, 6.678], [3.717, 6.863, 9.082], [11.291, 8.548, 5.518], [0.66, 4.056, 4.221], [7.748, 10.087, 2.237], [5.048, 1.099, 3.917], [10.951, 9.79, 11.226], [9.445, 1.554, 7.409], [8.811, 9.426, 4.584], [6.465, 9.1, 11.278], [0.22, 4.42, 10.362], [9.079, 5.486, 10.808], [6.285, 5.269, 3.313], [8.093, 1.411, 3.124], [9.714, 3.561, 0.743], [2.372, 3.918, 0.464], [2.019, 1.951, 9.809], [1.701, 6.421, 4.793], [5.601, 5.69, 7.673], [2.915, 9.121, 4.462], [10.525, 2.44, 2.734]], "Si": [[2.272, 8.059, 0.07], [3.714, 1.735, 10.113], [1.181, 5.456, 3.614], [5.485, 0.026, 5.043], [6.169, 6.708, 3.986], [2.712, 10.346, 5.512], [7.516, 9.428, 3.67], [9.752, 8.248, 5.224], [0.202, 2.548, 3.914], [9.016, 2.425, 2.019], [6.948, 5.643, 6.711], [10.273, 5.028, 9.782], [0.268, 9.555, 9.852], [8.661, 4.848, 0.949], [10.104, 6.941, 2.71], [10.782, 1.123, 6.628], [2.954, 5.251, 1.148], [4.059, 6.246, 7.63], [7.149, 9.428, 9.852], [1.777, 0.223, 3.053], [0.793, 1.086, 9.121]], "Ti": [[4.583, 1.313, 1.921], [3.191, 7.427, 4.93], [9.256, 7.439, 8.325]]}}, "structure_relaxed_by_dft": {"cubic_cell_side_angstrom": 11.431, "positions_angstrom": {"Al": [[5.851, 4.585, 1.721], [9.372, 2.181, 9.021], [0.01, 9.48, 1.48], [0.173, 9.582, 6.875], [7.704, 0.322, 1.727]], "La": [[5.178, 9.356, 1.531], [6.507, 0.53, 8.333], [2.443, 4.731, 9.52], [0.433, 2.614, 0.514], [6.756, 2.87, 4.349], [7.054, 4.399, 9.542], [3.69, 9.363, 8.91]], "O": [[3.129, 5.042, 7.365], [8.164, 3.778, 2.419], [8.109, 6.0, 7.813], [1.966, 9.84, 6.887], [0.552, 10.981, 2.234], [1.504, 1.83, 3.049], [5.952, 0.301, 1.352], [6.937, 7.959, 3.205], [2.33, 6.415, 0.13], [10.315, 8.462, 2.307], [8.987, 6.174, 1.858], [4.529, 5.459, 1.032], [10.645, 6.34, 8.888], [4.379, 3.142, 9.669], [9.524, 6.969, 4.31], [3.653, 8.805, 11.3], [11.423, 6.061, 2.726], [2.493, 5.397, 2.691], [7.636, 2.24, 9.387], [1.09, 10.919, 9.415], [10.947, 9.057, 8.482], [10.775, 10.995, 6.428], [10.868, 1.56, 9.872], [11.105, 1.909, 5.229], [4.187, 10.874, 5.901], [6.162, 10.143, 4.275], [5.933, 9.495, 8.701], [7.863, 10.823, 9.713], [4.231, 0.424, 9.316], [8.859, 1.281, 0.838], [5.326, 2.985, 2.198], [6.712, 6.713, 5.498], [6.472, 0.815, 5.973], [3.253, 11.348, 2.365], [4.61, 7.13, 3.815], [1.496, 8.554, 1.378], [3.736, 1.51, 0.3], [3.943, 7.519, 6.567], [9.513, 3.913, 8.954], [1.822, 11.366, 4.652], [8.197, 8.177, 9.537], [0.73, 1.463, 7.566], [7.073, 4.738, 0.458], [1.46, 8.446, 10.091], [7.032, 4.143, 6.258], [9.03, 8.146, 6.708], [3.686, 6.907, 9.084], [11.265, 8.553, 5.524], [0.729, 4.03, 4.173], [7.767, 10.101, 2.206], [5.024, 1.104, 3.903], [10.918, 9.765, 11.237], [9.5, 1.611, 7.384], [8.788, 9.473, 4.594], [6.436, 9.084, 11.271], [0.239, 4.412, 10.367], [9.119, 5.514, 10.847], [6.297, 5.28, 3.294], [8.109, 1.409, 3.115], [9.745, 3.58, 0.769], [2.349, 3.912, 0.523], [2.024, 1.928, 9.831], [1.688, 6.397, 4.863], [5.653, 5.798, 7.737], [2.867, 9.087, 4.466], [10.553, 2.413, 2.736]], "Si": [[2.234, 8.05, 0.074], [3.717, 1.734, 10.126], [1.178, 5.482, 3.636], [5.468, 0.013, 5.013], [6.186, 6.724, 3.969], [2.692, 10.325, 5.511], [7.523, 9.449, 3.638], [9.713, 8.288, 5.245], [0.253, 2.525, 3.887], [9.041, 2.428, 2.025], [6.952, 5.667, 6.715], [10.295, 5.043, 9.804], [0.241, 9.544, 9.863], [8.675, 4.857, 0.969], [10.06, 6.957, 2.757], [10.827, 1.125, 6.617], [2.948, 5.263, 1.154], [4.086, 6.284, 7.649], [7.14, 9.392, 9.852], [1.794, 0.182, 3.028], [0.804, 1.07, 9.121]], "Ti": [[4.587, 1.32, 1.931], [3.195, 7.401, 4.913], [9.27, 7.446, 8.326]]}}, "run_times": ["melt and quench on the learned potential PET-MAD-S 1.6 (with VASP's single points, to correct its pressure), 6 runs (97 to 102 atoms): 5,523 to 6,739 s each on 4 vCPUs (AMD EPYC).", "r²SCAN+rVV10 relaxation in VASP, 6 runs (97 to 102 atoms): 638 to 3,144 s each on 16 vCPUs (AMD EPYC).", "r²SCAN response to a field in VASP, 4 runs (97 to 102 atoms): 1,736 to 3,341 s each on 16 vCPUs (AMD EPYC).", "r²SCAN response to a field in VASP (again, by damped steps, as the Born charges had missed their sum rule), 3 runs (97 to 102 atoms): 2,572 to 3,184 s each on 16 vCPUs (AMD EPYC).", "r²SCAN+rVV10 force constants in VASP, 4 runs (97 to 102 atoms): 763 to 1,411 s each on 16 vCPUs (AMD EPYC).", "r²SCAN+rVV10 elastic constants in VASP, 5 runs (97 to 102 atoms): 1,125 to 2,462 s each on 16 vCPUs (AMD EPYC, Intel Xeon).", "HSE06 levels in VASP, 4 runs (97 to 102 atoms): 212 to 270 s each on 16 vCPUs (AMD EPYC, Intel Xeon).", "r²SCAN optical spectrum in VASP, 4 runs (97 to 102 atoms): 790 to 1,315 s each on 16 vCPUs (AMD EPYC, Intel Xeon).", "r²SCAN+rVV10 elastic constants in VASP, with no result: 1,705 s on 16 vCPUs (AMD EPYC)."]}